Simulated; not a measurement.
{"formula": "Y3MgPd4", "space_group": "P4/mmm", "property": "electric field gradients and quadrupole couplings", "method": {"name": "r²SCAN", "program": "our DFT code", "known_error": "In our tests on 74 crystals, 83 quadrupole couplings of various elements lay typically 10% from the measured ones, and within 25% four times in five, though small ones can be far off."}, "notes": ["The gradients are for atoms at rest. Vzz is the tensor's principal value of largest size. A coupling is the size of eQVzz/h, for the isotope's tabulated quadrupole moment Q (Stone, IAEA, INDC(NDS)-0833, 2021). A site's number counts its element's sites in the structure's order.", "The gradient at Pd is what is left of large parts that cancel. In our repeats of gradients over 0.3 × 10²¹ V/m² that passed our other checks, our DFT code's and VASP's sizes differed by over a quarter at 3 of 36 sites of Pd and 12 of 55 of Pt."], "caution": "Some of these results are doubtful; see the notes after them.", "structure": {"cell": {"a": 4.856, "c": 6.848}, "sites": [["Y", "1a", 0, 0, 0], ["Y", "1b", 0, 0, 0.5], ["Y", "1c", 0.5, 0.5, 0], ["Mg", "1d", 0.5, 0.5, 0.5], ["Pd", "4i", 0, 0.5, 0.2551]], "relaxed_in": "r²SCAN", "starting_structure": "a calculated one from the Alexandria database"}, "values": {"sites": {"Y1": {"Vzz_1e21_V_per_m2": null}, "Y2": {"Vzz_1e21_V_per_m2": 2.58, "asymmetry": 0.0}, "Y3": {"Vzz_1e21_V_per_m2": -1.51, "asymmetry": 0.0}, "Mg": {"Vzz_1e21_V_per_m2": 0.21, "asymmetry": 0.0, "Vzz_axis": "along c", "isotope": "25Mg", "quadrupole_coupling_size_MHz": 1.01, "highest_NQR_line_MHz": 0.303}, "Pd": {"Vzz_1e21_V_per_m2": 3.78, "asymmetry": 0.98, "isotope": "105Pd", "quadrupole_coupling_size_MHz": 60.3, "highest_NQR_line_MHz": 16.0}}}, "ground_state": {"method": "r²SCAN", "program": "our DFT code", "energy_above_hull_meV_per_atom": 44, "magnetic_order": "none"}, "notes_on_the_results": {"notes": ["In 10²¹ V/m², Vzz comes out as +0.27 (asymmetry 0.00) at Y1. That isn't given as a value, since it changes much with the k-points.", "At Y2, Y3 and Pd, a coarser mesh of k-points may change the gradient by up to a quarter, or by 0.04 × 10²¹ V/m² where it is small.", "Where the asymmetry is near 1, Vzz's sign and axis say little."]}, "run_times": {"this_property": ["Our DFT code, r²SCAN single point with electric field gradients (8 atoms, 2,400 k-points): 14 s on 16 vCPUs (AMD EPYC).", "Our DFT code, r²SCAN single point with electric field gradients (8 atoms, 1,210 k-points): 22 s on 4 vCPUs (AMD EPYC).", "Together these used 5.2 vCPU-minutes."]}}